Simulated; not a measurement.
{"formula": "BaMnBr6", "space_group": "C2/c", "property": "band gap", "method": {"name": "HSE06, without phonons or spin–orbit coupling", "program": "dft", "known_error": "In our tests on 44 magnetic insulators of 3d metals, HSE06 missed the measured gap, mostly an edge of absorption, by 0.7 eV on average, and was usually too wide."}, "notes": ["The least direct gap is taken within one spin.", "HSE06 can hold up moments and open a false gap in a compound that is really a metal, as many with one d electron or a mixed valence are.", "Coordinates of k are in the reciprocal axes of the conventional cell.", "The remaining notes are on the crystal's structure and ground state.", "r²SCAN+U+rVV10 can choose the wrong magnetic order, or give one to a crystal that really has none."], "values": {"band_gap_eV": 0.79, "gap_type": "indirect", "valence_top_at": "Γ", "conduction_bottom_at": "zone-boundary point k = (1, 0, 0)", "least_direct_gap_eV": 0.88, "least_direct_gap_at": "Γ", "sizes_of_the_largest_moments_within_atomic_spheres_μB": {"Mn": 3.57, "Br": 0.1}}, "structure": {"cell": {"a": 9.97, "b": 9.1, "c": 10.874, "beta": 91.75}, "sites": [["Ba", "4e", 0, 0.5294, 0.25], ["Mn", "4c", 0.25, 0.25, 0], ["Br", "8f", 0.0163, 0.1885, 0.9397], ["Br", "8f", 0.1939, 0.4835, 0.5034], ["Br", "8f", 0.1967, 0.2238, 0.2214]], "relaxed_in": "r²SCAN+U+rVV10 (U = 1.7 eV on Mn)", "starting_structure": "a guess, made by putting other elements into another crystal's structure, and relaxing or resizing it with learned potentials"}, "ground_state": {"method": "r²SCAN+U+rVV10", "program": "dft", "energy_above_hull_meV_per_atom": 80, "band_gap_eV": 0.34, "magnetic_order": "ferromagnetic"}, "notes_on_the_results": {"notes": ["Both edges belong to the majority spin."]}, "run_times": {"this_property": ["HSE06 single point with band energies, 2 runs (16 atoms, 16 k-points, bands at 4 k-points, spin-polarised): 49 to 69 s each on 16 vCPUs (Intel Xeon).", "PBEsol+U single point, 6 runs (16 atoms, 9 k-points, spin-polarised): 6 to 17 s each on 4 vCPUs (Intel Xeon), summing to 74 s.", "PBEsol+U search for the lowest filling of the orbitals (16 atoms, 9 k-points, spin-polarised, light settings): 11 s on 4 vCPUs (Intel Xeon).", "Together these used 37 vCPU-minutes."]}}